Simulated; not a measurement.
{"material": "Ti(0001) on Si₂N₂O(010) (sinoite structure)", "family": "metal films on ceramics with which they would react", "design": {"metal": "Ti(0001)", "substrate": "Si2N2O(010)"}, "interface": "Ti(0001) on Si₂N₂O(010) (sinoite structure)", "metal_structure": "hcp", "model": "A clean film on a clean face, at 0 K. It is strained to a common cell with at least six of its atoms to a layer, and never to a smaller one or a multiple of that, even where the two lattices match, so it usually meets the face at many different sites. The work of adhesion is the work to part them, or twice the metal's surface energy if that is less. The contact angle follows from it by the Young–Dupré equation.", "method": "r²SCAN+rVV10 with PAW at 450 eV, in the DFT code. The learned potential PET-MAD searched for the face's reconstruction and the film's placing, and DFT relaxed the lowest that it found, with the ceramic's lower half held and the film's outer layers rigid. There is no dipole correction. Each material's crystal and surface energy, and an insulator's band edges, were calculated once beforehand, and aren't among this design's timed runs.", "check_against_measurements": {"summary": "This method failed its check. On 45 pairs that would react, changes in the work of adhesion were 1.3 J/m² from those of liquid drops, mostly read at second hand, where 0.45 was allowed and predicting none gives 0.94. Under half of the large changes had the right sign. The drops' works were divided by 0.78, for temperature. A real drop lies on the products of its reaction, while this film lies on the unreacted crystal. The angle was not scored, and the height and any barrier are unchecked.", "properties": {}}, "caution": "Some of these results are doubtful; see the notes after them.", "work_of_adhesion_J_per_m2": 3.72, "work_to_part_J_per_m2": 3.72, "work_to_part_before_sides_relax_J_per_m2": 5.78, "work_to_part_by_PET_MAD_J_per_m2": 3.25, "given_back_as_sides_relax_J_per_m2": {"film": 0.14, "ceramic": 1.92}, "contact_angle_degrees": 57, "metal_surface_energy_J_per_m2": 2.4, "ceramic_surface_energy_mean_of_both_faces_J_per_m2": 2.42, "first_layer_above_highest_ceramic_atom_angstrom": 1.58, "first_layer_to_nearest_ceramic_atom": {"Ti–N": {"least_angstrom": 2.16, "mean_angstrom": 2.44, "film_atoms": 6, "film_atoms_near_the_least": 5, "near_means_within_angstrom": 0.35}, "Ti–Si": {"least_angstrom": 2.55, "mean_angstrom": 2.71, "film_atoms": 6, "film_atoms_near_the_least": 5, "near_means_within_angstrom": 0.35}, "Ti–O": {"least_angstrom": 2.2, "mean_angstrom": 3.26, "film_atoms": 6, "film_atoms_near_the_least": 2, "near_means_within_angstrom": 0.35}}, "in_the_top_angstrom_of_a_cell_of_the_bare_face": "2 N, 2 O and 2 Si", "area_angstrom2": 43.0, "film_principal_strains": [0.0094, -0.0447], "angle_as_laid_between_film_shortest_in_plane_bond_and_face_shortest_repeat_degrees": 31.4, "k_mesh": [5, 3, 1], "electron_barrier_with_HSE06_edges_eV": 3.05, "ceramic_HSE06_gap_on_its_mesh_eV": 6.68, "barrier_range_over_the_middle_atoms_eV": 0.31, "barrier_definition": "The bulk's HSE06 conduction edge, lined up on the electrostatic potential at the slab's middle atoms, less the slab's r²SCAN+rVV10 Fermi level. The range is the span of those atoms' line-ups. That span is between single sites of a thin, relaxed slab, and isn't the mean's error. In 173 test designs the innermost atoms alone moved the mean by at most about 0.25 eV.", "bulk_HSE06_and_r2SCAN_edges_seconds_on_16_CPUs": 11, "crystals": ["Si₂N₂O is indexed in Cmc21, with a = 8.867 Å, b = 5.481 Å, c = 4.845 Å, as DFT relaxed it. It started from the Crystallography Open Database's entry 2000185, which PET-MAD relaxed first."], "structure_relaxed_by_PET_MAD": {"cell_angstrom": [[0.0, 4.845, 0.0], [-8.867, 0.0, 0.0], [0.0, 0.0, 26.824]], "elements": ["N", "N", "Si", "Si", "O", "O", "Si", "Si", "N", "N", "N", "N", "Si", "Si", "O", "O", "Si", "Si", "N", "N", "N", "N", "Si", "Si", "O", "O", "Si", "Si", "N", "N", "Ti", "Ti", "Ti", "Ti", "Ti", "Ti", "Ti", "Ti", "Ti", "Ti", "Ti", "Ti", "Ti", "Ti", "Ti", "Ti", "Ti", "Ti", "Ti", "Ti", "Ti", "Ti", "Ti", "Ti"], "positions_angstrom": [[-6.323, 4.122, 5.5], [-2.544, 4.122, 5.5], [-5.902, 2.63, 5.893], [-2.966, 2.63, 5.892], [-4.434, 2.021, 5.568], [-0.0, 4.723, 6.425], [-7.265, 4.827, 6.689], [-1.602, 4.827, 6.689], [-6.849, 1.662, 6.904], [-2.018, 1.662, 6.904], [-1.917, 4.1, 8.267], [-6.95, 4.1, 8.267], [-1.562, 2.424, 8.415], [-7.304, 2.424, 8.415], [0.0, 2.158, 8.77], [-4.434, 4.6, 9.379], [-2.813, -0.016, 9.532], [-6.055, -0.017, 9.532], [-2.479, 1.665, 9.692], [-6.387, 1.665, 9.692], [-6.633, 4.049, 10.977], [-2.238, 4.051, 10.979], [-6.053, 2.446, 11.189], [-2.816, 2.448, 11.188], [-4.435, 2.582, 11.465], [-0.002, 5.456, 12.117], [-7.303, 0.031, 12.331], [-1.566, 0.033, 12.333], [-6.45, 1.577, 12.629], [-2.419, 1.581, 12.629], [-4.43, 7.292, 13.674], [-5.864, 5.022, 14.412], [-7.277, 7.563, 14.221], [-8.864, 4.881, 14.436], [-10.454, 7.565, 14.219], [-2.995, 5.019, 14.416], [-4.439, 4.296, 16.673], [-5.868, 6.807, 16.48], [-7.397, 4.351, 16.688], [-8.876, 6.796, 16.47], [-10.341, 4.351, 16.693], [-3.008, 6.812, 16.476], [-4.429, 7.46, 19.011], [-5.907, 5.038, 19.011], [-7.384, 7.46, 19.011], [-8.862, 5.038, 19.011], [-10.34, 7.46, 19.011], [-2.951, 5.038, 19.011], [-4.429, 4.23, 21.324], [-5.907, 6.653, 21.324], [-7.384, 4.23, 21.324], [-8.862, 6.653, 21.324], [-10.34, 4.23, 21.324], [-2.951, 6.653, 21.324]]}, "structure_relaxed_by_DFT": {"cell_angstrom": [[0.0, 4.845, 0.0], [-8.867, 0.0, 0.0], [0.0, 0.0, 26.824]], "elements": ["N", "N", "Si", "Si", "O", "O", "Si", "Si", "N", "N", "N", "N", "Si", "Si", "O", "O", "Si", "Si", "N", "N", "N", "N", "Si", "Si", "O", "O", "Si", "Si", "N", "N", "Ti", "Ti", "Ti", "Ti", "Ti", "Ti", "Ti", "Ti", "Ti", "Ti", "Ti", "Ti", "Ti", "Ti", "Ti", "Ti", "Ti", "Ti", "Ti", "Ti", "Ti", "Ti", "Ti", "Ti"], "positions_angstrom": [[-6.323, 4.122, 5.5], [-2.544, 4.122, 5.5], [-5.902, 2.63, 5.893], [-2.966, 2.63, 5.892], [-4.434, 2.021, 5.568], [-0.0, 4.723, 6.425], [-7.265, 4.827, 6.689], [-1.602, 4.827, 6.689], [-6.849, 1.662, 6.904], [-2.018, 1.662, 6.904], [-1.917, 4.1, 8.267], [-6.95, 4.1, 8.267], [-1.562, 2.424, 8.415], [-7.304, 2.424, 8.415], [0.0, 2.158, 8.77], [-4.434, 4.581, 9.332], [-2.82, -0.02, 9.531], [-6.047, -0.02, 9.531], [-2.488, 1.662, 9.678], [-6.379, 1.662, 9.678], [-6.612, 4.04, 10.958], [-2.255, 4.04, 10.957], [-6.054, 2.439, 11.194], [-2.812, 2.439, 11.193], [-4.433, 2.556, 11.462], [-0.0, 5.428, 11.956], [-7.331, 0.002, 12.306], [-1.537, 0.002, 12.306], [-6.474, 1.559, 12.617], [-2.393, 1.559, 12.617], [-4.433, 7.376, 13.661], [-5.814, 5.097, 14.34], [-7.258, 7.645, 14.207], [-8.866, 4.948, 14.416], [-10.475, 7.646, 14.206], [-3.049, 5.099, 14.34], [-4.433, 4.36, 16.554], [-5.819, 6.889, 16.426], [-7.351, 4.473, 16.572], [-8.867, 6.928, 16.385], [-10.382, 4.474, 16.572], [-3.048, 6.892, 16.424], [-4.432, 7.493, 18.925], [-5.91, 5.07, 18.925], [-7.388, 7.493, 18.925], [-8.865, 5.07, 18.925], [-10.343, 7.493, 18.925], [-2.954, 5.07, 18.925], [-4.432, 4.263, 21.238], [-5.91, 6.686, 21.238], [-7.388, 4.263, 21.238], [-8.865, 6.686, 21.238], [-10.343, 4.263, 21.238], [-2.954, 6.686, 21.238]]}, "notes_on_the_results": {"warnings": ["The ceramic's top, from which the height is taken, is at its highest N, and 0.21 Å above the bare face's. Of the atoms in its outer 1 Å, 2 of 2 N have risen by 0.21 to 0.22 Å, 2 of 2 Si have risen by 0.27 Å and 1 of 2 O has sunk by 0.44 Å. The rest have kept their heights within 0.1 Å.", "By PET-MAD's energies of known phases, these two would react, by 0.77 eV an atom. This is their contact before any new phase has grown."]}, "run_times": ["search of a film's placings with PET-MAD (54 atoms): 41 s on 16 vCPUs (Intel Xeon).", "r²SCAN+rVV10 relaxation of a slab, 5 runs (24 to 54 atoms): 27 to 188 s each on 16 vCPUs (AMD EPYC).", "r²SCAN+rVV10 levels of a slab (54 atoms): 26 s on 16 vCPUs (AMD EPYC)."]}